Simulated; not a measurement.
{"formula": "MnRuAl2", "space_group": "P4/mmm", "property": "magnetic moments under pressure", "method": {"name": "r²SCAN, from cells of slightly less and more volume with the shape and atoms relaxed, at 0 K", "program": "dft", "known_error": "In our tests of r²SCAN on three strongly magnetic metals, the net moment's fall with pressure was within 12% of the measured one in two of them, but three times too small in YFe₂, and in 29 crystals whose d ln m/d ln V was 1 or more, another meta-GGA found no magnetic order in half, and typically differed by a factor of two in the rest."}, "notes": ["The remaining notes are on the crystal's structure and ground state.", "r²SCAN can give a metal moments that are too large, or that the real one lacks, and can choose the wrong order."], "caution": "The crystal's structure or ground state is in some doubt; see the notes after the results.", "structure": {"cell": {"a": 3.09, "c": 5.725}, "sites": [["Mn", "1a", 0, 0, 0], ["Ru", "1b", 0, 0, 0.5], ["Al", "2h", 0.5, 0.5, 0.261]], "relaxed_in": "r²SCAN", "starting_structure": "a calculated one from the Alexandria database"}, "values": {"log_moment_slope_with_log_volume": 0.84, "hydrostatic_bulk_modulus_GPa": 149}, "ground_state": {"method": "r²SCAN", "program": "dft", "energy_above_hull_meV_per_atom": 8, "magnetic_order": "antiferromagnetic"}, "notes_on_the_results": {"notes": ["With 2% less and more volume (steps of 0.02 in ln V), and the shape and atoms relaxed, in the same magnetic order, the pressure changes by +3.11 and −2.84 GPa, which is a bulk modulus of 149 GPa. Each 1% of volume changes a by 0.32% and c by 0.37%.", "The integral of the spin density's size, which is 0.98 μB per atom, changes by −1.71% when squeezed and by +1.66% when stretched, so d ln m/d ln V is 0.84.", "The remaining notes are on the crystal's structure and ground state.", "In its magnetic order, a distortion strains the crystal by up to 0.5%, which is averaged out in the structure that is given."]}, "run_times": {"this_property": ["r²SCAN relaxation in a fixed cell, 6 runs (8 atoms, 792 k-points, spin-polarised): from 12 s (1 step) to 27 s (3 steps) on 16 vCPUs (AMD EPYC), summing to 1.9 min."]}}